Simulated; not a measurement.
{"formula": "YGe", "space_group": "Cmcm", "property": "dilute substitutional solute", "of": {"solute": "B", "on_the_site_of": "Ge"}, "method": {"name": "r²SCAN supercell, relaxed in a fixed cell and corrected for its strain", "program": "dft", "known_error": "In pure non-magnetic metals, plain r²SCAN missed 22 measured heats of solution by 0.13 eV on average and up to 0.5, 32 changes of volume by 0.6 Å³ and up to 3.8, with transition metals' the worst, and 18 bindings with a vacancy by 0.07 eV and up to 0.2, and all three heats at saturation were 0.3 to 0.7 eV too high; no compound was checked."}, "notes": ["One atom of B took the place of one of Ge in a supercell of 48 atoms that repeats every 10.7 Å, and the atoms were relaxed in the fixed cell."], "values": {"replaces": "Ge", "heat_of_solution_from_its_element_eV": 1.04, "chemical_potential_of_the_replaced_atom_for_that_heat_from_its_element_eV": -0.73, "heat_of_solution_at_saturation_eV": 1.55, "change_of_volume_Å3_per_solute_atom": -11.1}, "structure": {"cell": {"a": 4.286, "b": 10.729, "c": 3.955}, "sites": [["Y", "4c", 0, 0.1384, 0.25], ["Ge", "4c", 0, 0.4152, 0.25]], "relaxed_in": "r²SCAN", "starting_structure": "a calculated one from the Materials Project"}, "ground_state": {"method": "r²SCAN", "program": "dft", "energy_above_hull_meV_per_atom": 0, "magnetic_order": "none"}, "notes_on_the_results": {"notes": ["Its heat of solution on Ge is 1.04 eV, counted from α-rhombohedral B (space group R-3m). That is for the growth of the host that favours the solute most, with a chemical potential, counted from the element at 0 K, of −0.73 eV for Ge, in equilibrium with solid Y₄Ge₃ (structure by analogy). At saturation the heat on Ge is 1.55 eV, with chemical potentials, counted from the elements at 0 K, of −0.51 eV for B and −0.73 eV for Ge, in equilibrium with solid Y₄Ge₃ (structure by analogy) and solid Y₅Ge₂B₈ (structure by analogy). That heat depends on how stable solid Y₄Ge₃ and solid Y₅Ge₂B₈ really are, for which only a predicted structure was used. The higher the heat at saturation, the less dissolves there. The other elements' sites weren't calculated, and may be cheaper.", "Relaxing moves the nearest atoms: 2 Ge by 0.20 Å inwards; 7 Y by between 0.11 Å inwards and 0.03 Å outwards. The B ends 0.29 Å off the site, and as nearest neighbours has 2 Ge at 2.30 Å and 7 Y at 2.93 to 3.18 Å. By the cell's stress and the host's bulk modulus, each atom of B would shrink the crystal by 11.1 Å³, or 49% of a mean atom's volume. For the fixed cell's strain, 0.02 eV has been taken off its energy there. This state has no moments, and no run started with one on the solute.", "No site between the atoms was calculated, and B usually prefers one in a metal. The cell was relaxed again after the B had been pushed 0.3 Å off its place, so that no symmetry could hold it. That gained no more than 0.02 eV. A lower form may still have been missed. Zero-point motion and the entropy of vibrations are left out."]}, "run_times": {"this_property": ["Choice of a supercell: 3 s on 16 vCPUs (Intel Xeon).", "r²SCAN single point, 3 runs (4 atoms, 1,728 k-points): 14 to 15 s each on 4 vCPUs (AMD EPYC), summing to 44 s.", "r²SCAN single point (48 atoms, 144 k-points): 1.8 min on 16 vCPUs (AMD EPYC).", "r²SCAN relaxation in a fixed cell, 3 runs (48 atoms, 16 k-points): from 35 s (4 steps) to 54 s (5 steps) on 16 vCPUs (AMD EPYC), summing to 2.3 min.", "Together these used 70 vCPU-minutes.", "Its runs, timed or not, include those on the perfect crystal, but not any shared ones behind its elements' energies and its competing phases."]}}